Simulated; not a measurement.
{"formula": "GdCu2Ge2", "space_group": "I4/mmm", "property": "orbital make-up of the electronic states", "method": {"name": "r²SCAN, with Löwdin's projections of the states", "program": "our DFT code", "known_error": "In our tests on 61 crystals, our DFT code and VASP agreed within 0.05 eV on a centre and 1 point on a share nine times in ten, but another choice of orbitals often changes a share by 10 to 60% of itself, and typically moves a centre by 0.1 eV, or by 0.3 for an early metal's d and 0.7 for a metal's p."}, "notes": ["Our DFT code projects the states on free atoms' orbitals, made orthogonal by Löwdin's method, and our own script averages over energy, so counts and shares are approximate.", "A shell's centre is the mean energy of the middle 80% of its filled states, over all its element's atoms, and its marks are the means around their 10% and 90% points. Its count includes its share of the bonds, so a formally empty shell has one too.", "r²SCAN puts Gd's filled 4f states about 3 eV too high, and its empty ones too low.", "Energies are from the Fermi level, and states are counted down to −12 eV, or −17 for Gd 5d, Ge 4s and Ge 4p. A shell may have gaps between its marks, so its centre is a mean and needn't be a level. Weight in a distant band can pull a mark far out, and the centre too.", "Densities of states are of both spins, and are converged to about 5%, except beside narrow peaks and in dips. Those at the Fermi level are averaged over about 0.1 eV, so beside a steep edge they take in its tail.", "The rest of the states lies in shells that aren't named, such as most elements' outer s, or in no orbital, as between the atoms. Most metals' empty p shells aren't projected on, so their neighbours' counts and shares take in part of that weight.", "The d shell of Gd is wide enough to take in part of the neighbours' states, so its weight in the filled states and at the Fermi level can be too high.", "These states are calculated without spin–orbit coupling, which would split Gd 4f.", "The remaining notes are on the crystal's structure and ground state.", "r²SCAN can choose the wrong magnetic order in a metal."], "caution": "The crystal's structure or ground state is in some doubt; see the notes after the results.", "structure": {"cell": {"a": 4.063, "c": 10.226}, "sites": [["Gd", "2a", 0, 0, 0], ["Cu", "4d", 0, 0.5, 0.25], ["Ge", "4e", 0, 0, 0.3793]], "relaxed_in": "r²SCAN", "starting_structure": "a calculated one from the Open Quantum Materials Database"}, "values": {"filled_shells": {"Gd 5d": {"electrons_per_atom": 2.3, "centre_eV": -2.91, "lower_mark_eV": -8.7, "upper_mark_eV": -0.5}, "Gd 4f": {"electrons_per_atom": 7.1, "centre_eV": -5.56, "lower_mark_eV": -5.6, "upper_mark_eV": -5.5}, "Cu 3d": {"electrons_per_atom": 9.7, "centre_eV": -3.6, "lower_mark_eV": -4.6, "upper_mark_eV": -2.4}, "Ge 4s": {"electrons_per_atom": 1.4, "centre_eV": -9.33, "lower_mark_eV": -11.2, "upper_mark_eV": -3.6}, "Ge 4p": {"electrons_per_atom": 3.2, "centre_eV": -3.52, "lower_mark_eV": -6.6, "upper_mark_eV": -1.0}}, "states_at_the_fermi_level_per_eV_per_atom": 0.23, "mean_states_per_eV_per_atom_in_ranges_from_the_fermi_level": {"−1.5 to 0 eV": 0.39, "−0.3 to 0 eV": 0.27, "0 to 0.3 eV": 0.2, "0 to 1.5 eV": 0.51}, "shares_at_the_fermi_level_percent": {"Ge 4p": 39, "Gd 5d": 31, "Cu 3d": 15, "Gd 4f": 4, "Ge 4s": 3, "the rest": 8}, "states_at_the_fermi_level_per_eV_per_atom_of_its_element": {"Gd 5d": 0.36, "Gd 4f": 0.044, "Cu 3d": 0.084, "Ge 4s": 0.018, "Ge 4p": 0.23}}, "ground_state": {"method": "r²SCAN", "program": "our DFT code", "energy_above_hull_meV_per_atom": 0, "magnetic_order": "antiferromagnetic"}, "notes_on_the_results": {"notes": ["Within 1.5 eV of the Fermi level the density of states, per eV and atom and averaged over about 0.1 eV, is highest (4.18) at the upper end of that range. Within 1.5 eV of the Fermi level it is lowest (0.17) at +0.40 eV.", "The remaining notes are on the crystal's structure and ground state.", "Learned potentials relaxed some other structures of this formula and put them higher, and DFT didn't calculate them, so one may still be lower."]}, "run_times": {"this_property": ["Our DFT code, r²SCAN single point with density of states (10 atoms, 500 k-points, 2,601-point k-mesh for the density of states, spin-polarised): 87 s on 16 vCPUs (AMD EPYC)."]}}